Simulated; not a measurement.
{"material": "HfO2 with Ce on 12.5% of the cation sites, as a (111) film at 0% biaxial strain", "wanted": "its permittivity, stiffness and piezoelectric constants", "series": ["HfO2 with n Ce on cation sites, in a cell of 32 formula units, as a (111) film at 0% strain: the number n changes", "Fluorite oxides with 4 Ce on cation sites, in a cell of 32 formula units, as a (111) film at 0% strain: the host changes", "HfO2 with 4 X on cation sites, in a cell of 32 formula units, as a (111) film at 0% strain: the element X changes", "HfO2 with 4 Ce on cation sites, in a cell of 32 formula units, as a (111) film: the strain changes"], "method": "Plane-wave PAW DFT in our DFT code, at 0 K, in a neutral periodic cell of 32 formula units, Hf28Ce4O64, with a smooth cutoff centred at 570 eV (510 in HSE06). Structures were searched with the learned potential PET-MAD, and relaxed on the forces of r²SCAN+rVV10. The cations are in one fixed quasi-random arrangement. The search for the tetragonal phase leans against forms in which Hf and Zr lose their eighth bond, so such a form can lie lower. The film is a bulk cell with no surfaces, whose plane is held at this strain from the same composition's stress-free polar phase (positive is tensile). It can stretch and shear out of that plane. The other phases are clamped to that plane, each in the lowest of the orientations that fit it best. One that wasn't found may last in an orientation that fits less well. Values in r²SCAN, PBEsol and LDA are each relaxed again in that functional, on its own lattice. Gaps are between the last filled and the first empty level on four k-points that include Γ, after a search for lower electronic states, and HSE06's are on the r²SCAN+rVV10 structures. Optical permittivities and Born charges are by perturbation theory, on k-points that our DFT code refines. The ions' harmonic response, the stiffness and the Berry phases are by finite differences on the k-point (¼, ¼, ¼).", "definitions": "Permittivities are relative and at fixed strain, stiffnesses are at fixed field, and piezoelectric constants are the proper ones. All are those of one domain, with no part from moving walls, hopping defects or a change of phase. Axes 1, 2 and 3 are x, y and z, which lie along or near each cell's a, b and c. In the polar phase a is the long axis, and c points along the polarisation as counted from the fluorite structure. The tetragonal phase has a cell like the fluorite's, and its fourfold axis is that of its largest shift, which is usually a. d33f is along the normal of the film, with the plane across it clamped. A mean is a third of the trace. Stiffnesses are the slopes of the stress in the strained state, and C13 is that of σ3. The effective polar frequency is that at which one vibration with all the Born charges' strength would give the ions' part of the permittivity. The shifts are means along axis 3, for a field or a strain along it, and linearity is tested only there. Coordinations are Hoppe's effective ones.", "known_errors": ["Mean errors of r²SCAN+rVV10 against measurements at room temperature, with marks that were set beforehand: monoclinic and polar fluorites' static permittivity, 17% on 4 values (mark 25%); bulk yttria-stabilised zirconia's static permittivity, 21% on 4 values (mark 20%) and 44% on 1 change with doping, which misses; doped tetragonal and cubic films' static permittivity, 41% on 6 values (mark 25%), which misses; yttria-stabilised zirconia's optical permittivity, 9% on 1 value (mark 10%).", "For HfO2 and its alloys alone, the sizes were off by these amounts: static permittivity −31 to +145% (8 values).", "For ZrO2 and its alloys alone, the sizes were off by these amounts: static permittivity −11 to +27% (6 values); optical permittivity +9% (1 value).", "Laboratories differ by up to about half on these permittivities. Stiffnesses, piezoelectric constants, strained films and uncompensated vacancies weren't checked against measurements.", "Against denser k-meshes, in one or two doped cells, the semilocal permittivities, stiffnesses and e33 moved by 0.2% at most, and the shears' e by under 2%, but the one k-point splits tetragonal HfO2's two equal principal values by up to 6%.", "In 16 polar cells VASP, along our DFT code's patterns of shifts, differed on average by 2.9% in the ions' part of ε33, 3.7% in e33 and 0.6% in C33.", "In 3 doped hafnias, the standard deviation between two or three quasi-random arrangements was 0 to 2% in the monoclinic phase's mean static permittivity, 1 to 5% in the polar one's, 18 to 39% in the tetragonal one's and 7 to 43% in e33.", "In 5 doped zirconias, the standard deviation between two or three quasi-random arrangements was 0 to 1% in the monoclinic phase's mean static permittivity, 1 to 10% in the polar one's, 2 to 7% in the tetragonal one's and 3 to 32% in e33."], "doubts": ["Some of these results are doubtful; see the notes after them."], "phases": {"polar orthorhombic (Pca2₁)": {"mean_static_permittivity": {"r²SCAN+rVV10": 23.6, "r²SCAN": 24.4, "PBEsol": 25.1, "LDA": 23.9}, "static_permittivity_normal_to_the_film": {"r²SCAN+rVV10": 23.5, "r²SCAN": 24.4, "PBEsol": 25.1, "LDA": 23.7}, "static_permittivity_11_22_33": {"r²SCAN+rVV10": [20.8, 25.1, 24.9], "r²SCAN": [21.3, 26.1, 25.7], "PBEsol": [22.2, 27.1, 26.1], "LDA": [21.1, 25.7, 24.8]}, "mean_optical_permittivity": {"r²SCAN+rVV10": 5.03, "r²SCAN": 5.01, "PBEsol": 5.5, "LDA": 5.52}, "e33_C_per_m2": {"r²SCAN+rVV10": -1.51, "r²SCAN": -1.36, "PBEsol": -1.4, "LDA": -1.52}, "e31_C_per_m2": {"r²SCAN+rVV10": -1.48, "r²SCAN": -1.77, "PBEsol": -1.39, "LDA": -1.08}, "e32_C_per_m2": {"r²SCAN+rVV10": -1.35, "r²SCAN": -1.36, "PBEsol": -1.27, "LDA": -1.2}, "e15_C_per_m2": {"r²SCAN+rVV10": -0.17, "r²SCAN": -0.24, "PBEsol": -0.15, "LDA": -0.06}, "e24_C_per_m2": {"r²SCAN+rVV10": 0.65, "r²SCAN": 0.63, "PBEsol": 0.69, "LDA": 0.73}, "d33f_pm_per_V": {"r²SCAN+rVV10": -2.17, "r²SCAN": -2.55, "PBEsol": -2.03, "LDA": -1.57}, "C11_C22_C33_GPa": {"r²SCAN+rVV10": [374, 398, 390], "r²SCAN": [350, 395, 391], "PBEsol": [359, 382, 376], "LDA": [395, 402, 393]}, "C23_C13_C12_GPa": {"r²SCAN+rVV10": [139, 121, 152], "r²SCAN": [137, 112, 141], "PBEsol": [136, 121, 147], "LDA": [147, 139, 165]}, "C44_C55_C66_GPa": {"r²SCAN+rVV10": [91, 86, 123], "r²SCAN": [89, 80, 118], "PBEsol": [84, 80, 116], "LDA": [89, 88, 125]}, "gap_eV": {"r²SCAN+rVV10": 2.3, "r²SCAN": 2.25, "PBEsol": 2.01, "LDA": 2.07, "HSE06": 3.88}, "lattice_constants_A": {"r²SCAN+rVV10": [5.268, 5.077, 5.11], "r²SCAN": [5.285, 5.089, 5.126], "PBEsol": [5.262, 5.076, 5.108], "LDA": [5.214, 5.037, 5.066]}, "what_explains_them_in_r²SCAN+rVV10": {"angles_deg": [89.9, 90.0, 90.0], "volume_per_cation_site_A3": 34.18, "density_g_per_cm3": 9.994, "by_element": {"Ce": {"coordination": 6.7, "bond_A": 2.268, "bader_charge_e": 2.41, "mean_born_charge_e": 5.49, "shift_against_O_pm_per_MV_per_cm": 1.1, "shift_against_O_pm_per_percent_of_strain": -1.71}, "Hf": {"coordination": 6.8, "bond_A": 2.136, "bader_charge_e": 2.73, "mean_born_charge_e": 5.27, "shift_against_O_pm_per_MV_per_cm": 0.78, "shift_against_O_pm_per_percent_of_strain": -1.01}, "O": {"coordination": 3.4, "bond_A": 2.147, "bader_charge_e": -1.35, "mean_born_charge_e": -2.65}}, "mean_stress_in_the_plane_GPa": 0.4, "anions'_mean_polar_shift_A": 0.267, "effective_polar_frequency_per_cm": 293, "ions'_part_of_the_permittivity_33": {"linear": 19.9, "between fields of ±1 MV/cm": 19.9}, "with_the_ions_clamped": {"e33_C_per_m2": 0.62, "C33_GPa": 435}, "ions'_part_of_e33_C_per_m2": {"linear": -2.13, "between strains of ±0.5%": -2.13}}}, "tetragonal (P4₂/nmc)": {"orientation": "It has its fourfold axis at about 55° to the film's normal.", "mean_static_permittivity": {"r²SCAN+rVV10": 26.4, "r²SCAN": 27.7, "PBEsol": 28.4, "LDA": 26.7}, "static_permittivity_normal_to_the_film": {"r²SCAN+rVV10": 26.3, "r²SCAN": 27.6, "PBEsol": 28.5, "LDA": 26.5}, "static_permittivity's_principal_values": {"r²SCAN+rVV10": [23.7, 26.3, 29.4], "r²SCAN": [24.4, 27.0, 31.6], "PBEsol": [25.3, 28.2, 31.6], "LDA": [24.0, 27.2, 28.9]}, "mean_optical_permittivity": {"r²SCAN+rVV10": 5.07, "r²SCAN": 5.06, "PBEsol": 5.56, "LDA": 5.57}, "gap_eV": {"r²SCAN+rVV10": 2.27, "r²SCAN": 2.24, "PBEsol": 2.01, "LDA": 2.06, "HSE06": 3.82}, "lattice_constants_A": {"r²SCAN+rVV10": [5.186, 5.129, 5.116], "r²SCAN": [5.2, 5.142, 5.13], "PBEsol": [5.179, 5.126, 5.112], "LDA": [5.135, 5.085, 5.069]}, "share_of_Hf_and_Zr_with_eight_bonds_of_those_that_vacancies_allow": {"r²SCAN+rVV10": 0.21, "r²SCAN": 0.21, "PBEsol": 0.21, "LDA": 0.21}, "what_explains_them_in_r²SCAN+rVV10": {"angles_deg": [89.2, 90.9, 90.4], "volume_per_cation_site_A3": 34.02, "density_g_per_cm3": 10.041, "by_element": {"Ce": {"coordination": 7.6, "bond_A": 2.311, "bader_charge_e": 2.41, "mean_born_charge_e": 5.32, "shift_against_O_pm_per_MV_per_cm": 0.83}, "Hf": {"coordination": 6.7, "bond_A": 2.134, "bader_charge_e": 2.73, "mean_born_charge_e": 5.29, "shift_against_O_pm_per_MV_per_cm": 0.88}, "O": {"coordination": 3.4, "bond_A": 2.152, "bader_charge_e": -1.35, "mean_born_charge_e": -2.65}}, "mean_stress_in_the_plane_GPa": 0.0, "anions'_mean_tetragonal_shift_along_a_b_c_A": [0.2, 0.07, 0.1], "effective_polar_frequency_per_cm": 271, "ions'_part_of_the_permittivity_33": {"linear": 21.9, "between fields of ±1 MV/cm": 22.0}}}, "monoclinic (P2₁/c)": {"orientation": "It has its long axis (when stress-free) at about 55° to the film's normal, its twofold axis at about 55° to the film's normal and the normal within its acute angle.", "mean_static_permittivity": {"r²SCAN+rVV10": 48.6, "r²SCAN": 33.4, "PBEsol": 36.4}, "static_permittivity_normal_to_the_film": {"r²SCAN+rVV10": 32.5, "r²SCAN": 26.6, "PBEsol": 28.5}, "static_permittivity's_principal_values": {"r²SCAN+rVV10": [18.1, 25.6, 102.0], "r²SCAN": [18.3, 26.2, 55.5], "PBEsol": [19.2, 26.4, 63.5]}, "mean_optical_permittivity": {"r²SCAN+rVV10": 4.86, "r²SCAN": 4.82, "PBEsol": 5.3}, "gap_eV": {"r²SCAN+rVV10": 2.42, "r²SCAN": 2.39, "PBEsol": 2.14, "HSE06": 3.99}, "lattice_constants_A": {"r²SCAN+rVV10": [5.091, 5.199, 5.404], "r²SCAN": [5.102, 5.217, 5.436], "PBEsol": [5.089, 5.199, 5.405]}, "no_value": {"LDA": "It relaxed to a structure nearer to the polar phase. It ended 0.37 Å rms from the pure polar phase, with 9 atoms over 0.7 Å from its sites, and 48% of the way to the monoclinic phase."}, "what_explains_them_in_r²SCAN+rVV10": {"angles_deg": [85.5, 88.7, 90.6], "volume_per_cation_site_A3": 35.64, "density_g_per_cm3": 9.584, "by_element": {"Ce": {"coordination": 6.4, "bond_A": 2.264, "bader_charge_e": 2.42, "mean_born_charge_e": 5.41, "shift_against_O_pm_per_MV_per_cm": 0.65}, "Hf": {"coordination": 6.2, "bond_A": 2.118, "bader_charge_e": 2.73, "mean_born_charge_e": 5.27, "shift_against_O_pm_per_MV_per_cm": 0.62}, "O": {"coordination": 3.1, "bond_A": 2.133, "bader_charge_e": -1.35, "mean_born_charge_e": -2.64}}, "mean_stress_in_the_plane_GPa": 2.4, "effective_polar_frequency_per_cm": 189, "ions'_part_of_the_permittivity_33": {"linear": 15.6, "between fields of ±1 MV/cm": 16.1}}}}, "r²SCAN+rVV10_structure_of_the_polar_phase": {"cell_A": [[10.537, 0.009, 0.011], [-0.008, 10.155, 0.011], [-0.008, 0.009, 10.221]], "fractional_positions": {"Ce": "0.9898 0.9998 0.9951; 0.7597 0.4994 0.7456; 0.4899 0.4981 0.4942; 0.5090 0.2469 0.2425", "Hf": "0.9852 0.9911 0.5014; 0.0177 0.7561 0.7482; 0.0167 0.7561 0.2497; 0.9839 0.4907 0.0029; 0.9860 0.4901 0.4962; 0.0173 0.2623 0.7485; 0.0163 0.2591 0.2546; 0.7645 0.9916 0.7480; 0.7700 0.9878 0.2525; 0.7348 0.7619 0.0069; 0.7356 0.7627 0.5001; 0.7675 0.4893 0.2499; 0.7344 0.2605 0.9955; 0.7360 0.2514 0.4978; 0.4811 0.9896 0.0001; 0.4830 0.9859 0.5059; 0.5164 0.7633 0.7586; 0.5159 0.7617 0.2492; 0.4844 0.4962 0.9989; 0.5136 0.2537 0.7492; 0.2654 0.9907 0.7501; 0.2645 0.9868 0.2549; 0.2338 0.7549 0.9989; 0.2307 0.7582 0.5022; 0.2668 0.4897 0.7511; 0.2615 0.4942 0.2476; 0.2351 0.2636 0.0015; 0.2336 0.2565 0.5021", "O": "0.8629 0.8547 0.8724; 0.8839 0.8530 0.6249; 0.8687 0.8536 0.3763; 0.8795 0.8502 0.1301; 0.9377 0.5939 0.8265; 0.8233 0.5920 0.5550; 0.9338 0.5874 0.3151; 0.8165 0.5903 0.0698; 0.8742 0.3492 0.8782; 0.8881 0.3524 0.6195; 0.8683 0.3527 0.3744; 0.8845 0.3570 0.1272; 0.9290 0.0923 0.8035; 0.8161 0.0833 0.5647; 0.9366 0.0878 0.3207; 0.8141 0.0965 0.0781; 0.6159 0.9002 0.8792; 0.6323 0.8940 0.6285; 0.6168 0.8894 0.3798; 0.6326 0.8972 0.1297; 0.6778 0.6688 0.8365; 0.5841 0.6582 0.5951; 0.6759 0.6531 0.3295; 0.5669 0.6627 0.0738; 0.6079 0.3869 0.8767; 0.6340 0.3763 0.6235; 0.6286 0.3885 0.3710; 0.6364 0.3975 0.1186; 0.6849 0.1603 0.8152; 0.5652 0.1529 0.5695; 0.6860 0.1486 0.3261; 0.5714 0.1564 0.0541; 0.3663 0.8566 0.8783; 0.3834 0.8532 0.6294; 0.3652 0.8468 0.3783; 0.3841 0.8576 0.1267; 0.4344 0.5909 0.8213; 0.3151 0.5952 0.5769; 0.4275 0.5927 0.3045; 0.3157 0.5919 0.0666; 0.3648 0.3555 0.8736; 0.3778 0.3476 0.6276; 0.3556 0.3595 0.3734; 0.3779 0.3651 0.1180; 0.4289 0.0887 0.8221; 0.3156 0.0872 0.5738; 0.4300 0.0740 0.3300; 0.3231 0.0992 0.0830; 0.1221 0.8855 0.8687; 0.1331 0.8939 0.6240; 0.1156 0.8922 0.3759; 0.1408 0.8865 0.1289; 0.1840 0.6561 0.8208; 0.0666 0.6575 0.5724; 0.1794 0.6564 0.3263; 0.0671 0.6592 0.0721; 0.1182 0.3941 0.8758; 0.1341 0.3939 0.6255; 0.1151 0.3917 0.3753; 0.1321 0.3988 0.1253; 0.1761 0.1513 0.8322; 0.0683 0.1583 0.5721; 0.1843 0.1565 0.3247; 0.0734 0.1701 0.0805"}}, "notes_on_the_results": {"doubts": ["In every method the tetragonal cell has distorted with the cell's own period, and only 21% of the Hf and Zr that could have eight bonds keep them. That can halve its permittivity.", "In every method the monoclinic cell lies 36 to 41% of the way from the pure phase to the tetragonal phase, so its permittivity can be far from an undistorted one's."]}, "run_times": ["one phase's search with PET-MAD, and its r²SCAN+rVV10 relaxations in our DFT code, 3 runs (96 atoms): 243 to 681 s each on 4 vCPUs (AMD EPYC).", "one phase's search with PET-MAD, and its r²SCAN+rVV10 relaxations in our DFT code, 3 runs (96 atoms): 189 to 419 s each on 8 vCPUs (AMD EPYC).", "one phase's r²SCAN+rVV10 relaxations in our DFT code as a clamped film, with starts and steps from PET-MAD, 3 runs (96 atoms): 249 to 861 s each on 8 vCPUs (Intel Xeon).", "r²SCAN+rVV10 relaxations and responses to fields and strains, for 3 phases, in our DFT code (96 atoms): 4,521 s on 16 vCPUs (AMD EPYC).", "the phases relaxed again in r²SCAN, in our DFT code, with steps from PET-MAD (96 atoms): 713 s on 8 vCPUs (Intel Xeon).", "r²SCAN relaxations and responses to fields and strains, for 3 phases, in our DFT code (96 atoms): 3,718 s on 16 vCPUs (AMD EPYC).", "the phases relaxed again in PBEsol, in our DFT code, with steps from PET-MAD (96 atoms): 254 s on 8 vCPUs (Intel Xeon).", "PBEsol relaxations and responses to fields and strains, for 3 phases, in our DFT code (96 atoms): 2,318 s on 16 vCPUs (Intel Xeon).", "the phases relaxed again in LDA, in our DFT code, with steps from PET-MAD (96 atoms): 214 s on 8 vCPUs (AMD EPYC).", "LDA relaxations and responses to fields and strains, for 2 phases, in our DFT code (96 atoms): 1,243 s on 16 vCPUs (AMD EPYC).", "HSE06 single points in our DFT code, with a search for lower electronic states (96 atoms): 43 s on one H100."]}